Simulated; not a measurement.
{"formula": "In6W0.5Te0.5O12", "space_group": "R-3", "property": "random alloy", "of": {"alloy": "In6W1-xTexO12", "x": 0.5}, "method": {"name": "r²SCAN on a special quasirandom cell of 152 atoms, at 0 K and without the entropy of mixing; the gap is HSE06's without spin–orbit coupling, self-consistent on one k-point, plus what a dense mesh adds in the end members, and with degenerate band edges averaged", "program": "The DFT code, and icet 4.0 for the arrangement", "known_error": "In our tests on 25 oxides of early transition metals to which it gave 2 to 4 eV, HSE06 missed the measured gap, mostly an edge of absorption, by 0.4 eV on average, and was usually too wide."}, "notes": ["In our tests two codes' mixing energies differed by up to 1.3 meV per atom, which here would be 0.10 eV in the interaction parameter.", "The cell holds only 4 W atoms, so it is a rough stand-in for a random alloy, above all for the bowing.", "The distances are means over each shared site's 6 nearest atoms."], "caution": "Some of these results are doubtful; see the notes after them.", "structure": {"cell": {"a": 9.499, "c": 8.983}, "sites": [["In", "18f", 0.0346, 0.25, 0.6445], [{"W": 0.5, "Te": 0.5}, "3a", 0, 0, 0], ["O", "18f", 0.0219, 0.1802, 0.8828], ["O", "18f", 0.0207, 0.2196, 0.3954]], "relaxed_in": "r²SCAN", "starting_structure": "one between the relaxed In6WO12 and In6TeO12, both begun in the structure of In6WO12, which is a measured one from the Crystallography Open Database"}, "values": {"band_gap_eV": 3.23, "band_gap_with_spin_orbit_eV": 3.23, "gap_type": null, "valence_top_at": "Γ", "conduction_bottom_at": "Γ", "bowing_at_this_x_eV": 0.26, "end_members_gaps_in_this_structure_eV": {"In6WO12": 3.7, "In6TeO12": 2.87}, "mixing_energy_meV_per_atom": -0.1, "interaction_parameter_eV_per_shared_site": -0.009, "formation_energy_eV_per_atom": -1.83, "density_g_per_cm3": 7.36, "volume_Å3_per_atom": 12.31, "volume_above_vegards_law_percent": 0.0, "mean_nearest_neighbour_distances_Å": {"W–O": 1.93, "Te–O": 1.94}}, "ground_state": {"method": "r²SCAN", "program": "dft", "energy_above_hull_meV_per_atom": 5}, "notes_on_the_results": {"notes": ["The direct and indirect gaps are too close to tell which is the smaller.", "Among measured and predicted phases the hull is of In2O3 (Ia-3), In2TeO6 (P321) and In2WO6 (Pbcn), and lies 5 meV per atom below the end members in this structure, from which the mixing energy is taken.", "The structure is the supercell's average, in In6WO12's symmetry, and the atoms lie up to 0.07 Å from its sites. A learned potential took the relaxation's first steps, and DFT finished it.", "The formation energy is relative to tetragonal In, trigonal Te, bcc W and O₂ molecules."]}, "run_times": {"this_property": ["r²SCAN single point, 3 runs (19 atoms): from 4 s (28 k-points) to 19 s (54 k-points, spin-polarised) on 4 vCPUs, summing to 39 s.", "r²SCAN relaxation (19 atoms, 54 k-points, 4 steps): 9 s on 4 vCPUs (AMD EPYC 9R45).", "r²SCAN single point with band energies, 2 runs (19 atoms, 54 k-points): 7 s (bands at 6 k-points) and 15 s (bands at 62 k-points) on 4 vCPUs.", "r²SCAN+SOC single point with band energies (19 atoms, 28 k-points, bands at 10 k-points): 7 s on 16 vCPUs (AMD EPYC).", "The learned potential PET-MAD, first guess at the structure, which DFT may not use (19 atoms): 17 s on 4 vCPUs (AMD EPYC).", "r²SCAN single point, 4 runs (19 atoms): from 19 s (54 k-points, spin-polarised) to 26 s (64 k-points) on 4 vCPUs (Intel Xeon), summing to 94 s.", "r²SCAN relaxation, 2 runs (5 steps): 10 s (19 atoms, 54 k-points) and 2.9 min (152 atoms, 2×2×2 k-mesh) on 16 vCPUs (Intel Xeon).", "r²SCAN single point with band energies, 2 runs: 11 s (19 atoms, 54 k-points, bands at 62 k-points) and 2.3 min (152 atoms, 1 k-point, bands at 8 k-points) on 16 vCPUs (Intel Xeon).", "r²SCAN single point with band energies, 3 runs (19 atoms): from 11 s (8 k-points, bands at 4 k-points) to 21 s (54 k-points, bands at 18 k-points) on 4 vCPUs (Intel Xeon), summing to 43 s.", "The learned potential PET-MAD, relaxations of the shaken end members, with the choice of their supercell (152 atoms): 70 s on 4 vCPUs (AMD EPYC).", "HSE06 single point with band energies, 4 runs (19 atoms, bands at 4 k-points): from 22 s (54 k-points) to 94 s (8 k-points) on 16 vCPUs, summing to 3.7 min.", "icet and the learned potential PET-MAD, search for a special quasirandom structure, and its relaxation to start DFT from (152 atoms): 70 s on 4 vCPUs (AMD EPYC).", "r²SCAN+SOC single point with band energies, 2 runs (19 atoms, 8 k-points, bands at 4 k-points): 34 to 35 s each on 4 vCPUs (Intel Xeon).", "HSE06 single point with unfolded bands (152 atoms, 1 k-point, bands at 4 k-points): 55 min on 32 vCPUs (Intel Xeon).", "Together these used 32 vCPU-hours.", "Of these, the runs added for a random alloy's supercell (methods run: r²SCAN, a learned potential, HSE06, r²SCAN+SOC) used 32 vCPU-hours.", "A calculation may also rest on runs that weren't added for it.", "Its runs, timed or not, include those on its pure end members."]}}